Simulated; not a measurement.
{"formula": "MgZn2Te3", "space_group": "Cc", "property": "lattice thermal conductivity", "of": {"temperature_K": 300}, "method": {"name": "the phonons' Boltzmann equation with three-phonon, four-phonon and isotope scattering, and wave-like tunnelling between branches, on forces from r²SCAN+rVV10", "program": "The DFT code, phono3py 4.13 and FourPhonon 1.3, with our own scripts for the force constants", "known_error": "In our test of r²SCAN near 300 K on 44 crystals that are bonded in three dimensions, it lay typically 13% above single crystals' measured values and 50% above polycrystals', and one in ten was off by a factor of 2."}, "notes": ["Mg and Zn are ordered here on sites with like surroundings, over which a real sample may mix them at random. The conductivity is the ordered model's. Scattering by disorder is left out, so the disordered alloy's may be several times lower, above all where it mixes unlike masses.", "The conductivity is a mean over directions, for the perfect lattice as it is at 0 K, whether or not that survives to this temperature.", "The force constants were fitted to the forces in 142 randomly displaced supercells, with Born charges found by perturbation theory with r²SCAN.", "The strongest bonds set the cubic forces' share, which says little of a loosely held atom.", "The carriers' medians are weighted by the heat that each mode carries, and that of the free path needn't be the product of the other two. These medians follow whichever modes still carry the heat, so more scattering can raise them.", "Branches are counted from the lowest at each wavevector.", "The phonons' mesh has 810 wavevectors, and a listed mode's share of the heat is that of all its equivalent wavevectors together. The modes nearest Γ also stand for the longer waves that the mesh misses, so their shares, and those of the lowest frequencies, depend on the mesh. The four-phonon rates are sampled at random, so the lifetime and share of a mode that is scattered mostly that way can be far off.", "Tunnelling between branches is in the conductivity, and is left out of the shares of the heat and of the medians.", "The grains' walls are taken to scatter every phonon. The values by axis within one grain have the bulk crystal's tunnelling.", "This cell is nearly made up of copies of a smaller one, whose branches it folds together, so tunnelling's share isn't settled. In our test, on structures that a learned potential relaxed and with its forces, practically pure MgO, Si and AlN in cells of 16 to 64 atoms got 11 to 25% less conductivity than in their own cells, and up to 22% of it counted as tunnelling, against under 1%.", "An element's sites are numbered in the order in which the structure lists them.", "Wavevectors q are in the reciprocal axes of the conventional cell.", "The values leave out spin–orbit coupling.", "The remaining notes are on the crystal's structure and ground state.", "The gap in r²SCAN+rVV10 is typically 20 to 30% too narrow, by our tests.", "With spin–orbit coupling a gap in r²SCAN+rVV10 is usually too narrow, so it needn't be nearer the real one than the gap without."], "structure": {"cell": {"a": 7.594, "b": 13.187, "c": 7.57, "beta": 109.24}, "sites": [["Mg", "4a", 0, 0.0854, 0], ["Zn", "4a", 0.0005, 0.2537, 0.4993], ["Zn", "4a", 0.0011, 0.417, -0.0005], ["Te", "4a", 0.3681, 0.4094, 0.1139], ["Te", "4a", 0.3702, 0.2424, 0.6284], ["Te", "4a", 0.3875, 0.082, 0.1295]], "relaxed_in": "r²SCAN+rVV10", "starting_structure": "a calculated one from the Alexandria database"}, "values": {"conductivity_W_per_m_K": 12, "conductivity_by_axis_W_per_m_K": {"a": 12, "b": 11, "c": 12}, "principal_conductivities_W_per_m_K": [11, 11, 12], "isotopically_pure_conductivity_W_per_m_K": 12, "conductivity_in_100_nm_grains_W_per_m_K": 3.9, "conductivity_by_axis_within_one_100_nm_grain_W_per_m_K": {"a": 4.0, "b": 3.6, "c": 4.1}, "frequency_below_which_heat_is_carried_in_100_nm_grains_cm-1": {"50%": 42, "90%": 87}, "percent_of_heat_by_the_lowest_three_branches_in_100_nm_grains": 54, "lattice_thermal_diffusivity_mm2_per_s": 8.8, "isochoric_heat_capacity_MJ_per_m3_K": 1.33, "heat_carriers": {"median_free_path_nm": 360, "median_speed_km_per_s": 2.0, "median_lifetime_ps": 190, "percent_of_heat_capacity_that_carries_half_the_heat": 0.68}, "frequency_below_which_heat_is_carried_cm-1": {"50%": 28, "90%": 65}, "percent_of_heat_by_frequency_cm-1": {"0 to 20": 18, "20 to 30": 37, "30 to 40": 23, "40 to 50": 7, "50 to 60": 4, "60 to 70": 3, "70 to 80": 3, "80 to 90": 2, "over 90": 3}, "percent_of_heat_by_branch": {"1": 28, "2": 29, "3": 25, "4": 2, "5": 1, "6": 1, "7 to 36": 14}, "modes_that_carry_the_most_heat": [{"branch": 3, "at": "q = (0, 1/5, 1/9)", "equivalent_wavevectors": 4, "frequency_cm-1": 27, "speed_km_per_s": 3.7, "lifetime_ps": 370, "percent_of_heat": 3.9}, {"branch": 3, "at": "q = (1/9, 1/5, 0)", "equivalent_wavevectors": 4, "frequency_cm-1": 27, "speed_km_per_s": 3.7, "lifetime_ps": 300, "percent_of_heat": 3.2}, {"branch": 3, "at": "q = (1/9, 1/5, −1/9)", "equivalent_wavevectors": 4, "frequency_cm-1": 32, "speed_km_per_s": 3.9, "lifetime_ps": 260, "percent_of_heat": 3.1}, {"branch": 3, "at": "q = (0, 1/5, 0)", "equivalent_wavevectors": 2, "frequency_cm-1": 20, "speed_km_per_s": 3.8, "lifetime_ps": 400, "percent_of_heat": 2.7}, {"branch": 3, "at": "q = (1/9, 0, 0)", "equivalent_wavevectors": 2, "frequency_cm-1": 21, "speed_km_per_s": 4.1, "lifetime_ps": 330, "percent_of_heat": 2.4}, {"branch": 3, "at": "q = (0, 0, 1/9)", "equivalent_wavevectors": 2, "frequency_cm-1": 22, "speed_km_per_s": 4.1, "lifetime_ps": 310, "percent_of_heat": 2.3}, {"branch": 3, "at": "q = (1/9, 0, −1/9)", "equivalent_wavevectors": 2, "frequency_cm-1": 21, "speed_km_per_s": 3.5, "lifetime_ps": 310, "percent_of_heat": 1.7}, {"branch": 2, "at": "q = (1/9, 1/5, 0)", "equivalent_wavevectors": 4, "frequency_cm-1": 16, "speed_km_per_s": 2.3, "lifetime_ps": 280, "percent_of_heat": 1.1}], "heat_capacity_weighted_anharmonic_linewidth_percent_of_frequency": 1.0, "cubic_forces_at_classical_thermal_displacements_percent_of_harmonic": 22, "four_phonon_percent_of_heat_carrying_phonons_scattering": 21, "tunnelling_percent_of_conductivity": null}, "ground_state": {"method": "r²SCAN+rVV10", "program": "dft", "energy_above_hull_meV_per_atom": 15, "magnetic_order": "none"}, "notes_on_the_results": {"notes": ["The direction of the lowest principal value lies along b.", "The conductivity would be 29% higher without four-phonon scattering, and 1% higher in the relaxation-time approximation.", "Our own correction for the longest sound waves, which phono3py's mesh samples poorly, gives 13% of the conductivity.", "Tunnelling isn't calculated again for the mean values without four-phonon scattering, with one isotope of each element and in grains, but is held at 0.13 W/(m K).", "By the fitted force constants, the lowest optical mode at Γ is 41 cm⁻¹, moving the atoms mostly along b, with 68% of its kinetic energy on Te (26% on Te1 and 22% on Te3) and 27% on Zn (14% on Zn2 and 13% on Zn1); and the lowest mode of the waves that double the cell, at q = (0, 0, 1/2), is 32 cm⁻¹, moving the atoms mostly along a, with 69% of its kinetic energy on Te (26% on Te1 and 23% on Te2) and 26% on Zn (13% on Zn2 and 12% on Zn1). Under 40 cm⁻¹ the fit can be off by tens of cm⁻¹, and can hide a weak instability.", "A separate calculation of its harmonic spectrum, by frozen waves, found no imaginary mode at its own wavevectors."]}, "run_times": {"this_property": ["Drawing of randomly displaced supercells: 2 s on 4 vCPUs (AMD EPYC).", "r²SCAN+rVV10 single point, 146 runs: from 7 s (36 atoms, 6 k-points) to 48 s (60 atoms, 12 k-points) on 16 vCPUs (AMD EPYC), summing to 51 min.", "r²SCAN DFPT permittivity and Born charges with their ground state (12 atoms, 36 k-points, 108-point k-mesh for the density and further k-points of its own for the field's response): 10 min on 4 vCPUs (Intel Xeon 6975P-C).", "phono3py and FourPhonon, phonon Boltzmann transport with three-phonon scattering and randomly sampled four-phonon processes, after a fit of force constants to given forces (12 atoms, 810 three-phonon q-points): 7.2 min on 16 vCPUs (AMD EPYC).", "Together these used 16 vCPU-hours."]}}